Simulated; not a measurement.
{"material": "monolayer SnS₂ on IrO₂(110)", "family": "contacts to monolayer semiconductors", "design": {"channel": "SnS2", "contact": "IrO2", "face": null}, "system": "monolayer SnS₂ on IrO₂(110)", "channel": "SnS₂", "contact": "IrO₂", "contact_structure": "rutile", "contact_face": "(110)", "method": "One unstrained sheet on a slab of the contact, relaxed in r²SCAN+rVV10 by our DFT code, with 0.1 eV of Gaussian smearing, from a structure that the learned potential PET-MAD had chosen and relaxed. The free sheet's HSE06 band edges, with spin–orbit shifts from r²SCAN in VASP, are placed by the electrostatic potential at the sheet's innermost atoms. The values are the cells' weighted mean.", "check_against_measurements": {"summary": "Against published spectra of 18 monolayers on clean conductors (such as those of Bruix et al.), hole barriers were 0.20 eV off (root mean square, and 0.64 at worst), and the change from one channel to another 0.13 eV off, while three monolayer transistors' electron barriers (Xing et al. and Liu et al.) were 0.16 to 0.63 eV under the calculated ones. The change from one contact to another is much less sure: in those spectra it was 0.23 eV off, no better than predicting no change (0.20), and in devices, mostly of thicker flakes that were calculated as one sheet, it was 0.34 eV off against 0.42, a gain that rests on one laboratory's series, with only 5 of 14 large calculated changes measured at half their size or more. One more measured contact gave no result, as its relaxation didn't settle. A later comparison, with one spectrum each of MoSSe, WSSe, PtTe₂, phosphorene, arsenene and PbI₂ (such as that of Sakano et al.), was worse: their hole barriers were 0.38 eV off (0.73 for phosphorene), and a change of channel 0.41 eV, against 0.73 for predicting none. Beyond those, only the dichalcogenides of Mo and W, PtSe₂, InSe and GaSe were compared. The other properties, the metallic compounds and most of the other contacts weren't.", "properties": {"electron barrier": {"bar": "missed, with an error of 0.23 eV in a change of contact in spectra, against 0.20 for predicting no change, though it met the bar in devices and, over all the spectra, for a change of channel", "least_change_taken_as_resolved": "0.45 eV"}, "hole barrier": {"bar": "missed, with an error of 0.23 eV in a change of contact in spectra, against 0.20 for predicting no change, though it met the bar in devices and, over all the spectra, for a change of channel", "least_change_taken_as_resolved": "0.45 eV"}}, "failed": {"a barrier's change between two contacts, against spectra": "an error in a change of 0.23 eV, against a bar of 0.40 and 0.20 for predicting no change, though it beat that against devices"}}, "limits": "This is an ideal, clean and static contact to an undoped sheet, unlike a metal that is evaporated straight onto one. The free sheet's edges are moved rigidly, which leaves out the contact's screening of the gap and the mixing of their states. Barriers read from transistors can be far lower. Only pure Fe, Co and Ni have spin, and no charge density wave is looked for, though a contact's free top layer can relax into one. The sheet can shift one thin slab's work function by up to about 0.3 eV.", "definitions": "The electron barrier is the sheet's conduction edge less the Fermi level, and the hole barrier the Fermi level less its valence edge. The spacing is between the two facing planes of atoms. The work of separation parts the two without letting either relax.", "free_sheet": {"structure": "1T", "lattice_A": [3.655, 3.655], "ionisation_energy_eV": 7.399, "electron_affinity_eV": 4.935}, "values": {"electron_barrier_eV": 0.927, "hole_barrier_eV": 1.536, "work_function_of_slab_underside_eV": 6.022, "vacuum_level_change_on_adding_sheet_eV": -0.161, "rigid_work_of_separation_J_per_m2": 0.398, "spacing_between_outer_planes_A": 2.235}, "cells": [{"contact_thickness": "9 planes", "contact_strains": [0.0114, 0.0018], "area_A2": 80.99, "weight": 0.5, "values": {"electron_barrier_eV": 0.924, "hole_barrier_eV": 1.539, "work_function_of_slab_underside_eV": 6.021, "vacuum_level_change_on_adding_sheet_eV": -0.164, "rigid_work_of_separation_J_per_m2": 0.395, "spacing_between_outer_planes_A": 2.237}, "largest_force_eV_per_A": 0.024, "structure_from_learned_potential": {"cell_A": [[-0.0, 6.331, 0.0], [-12.793, -3.165, 0.0], [0.0, 0.0, 28.023]], "symbols": ["Sn", "S", "S", "Sn", "S", "S", "Sn", "S", "S", "Sn", "S", "S", "Sn", "S", "S", "Sn", "S", "S", "Sn", "S", "S", "O", "O", "O", "O", "O", "O", "O", "O", "O", "O", "O", "O", "Ir", "Ir", "Ir", "Ir", "Ir", "Ir", "Ir", "Ir", "O", "O", "O", "O", "O", "O", "O", "O", "O", "O", "O", "O", "O", "O", "O", "O", "Ir", "Ir", "Ir", "Ir", "Ir", "Ir", "Ir", "Ir", "O", "O", "O", "O", "O", "O", "O", "O", "O", "O", "O", "O", "O", "O", "O", "O", "Ir", "Ir", "Ir", "Ir", "Ir", "Ir", "Ir", "Ir", "O", "O", "O", "O"], "positions_A": [[-12.352, 0.474, 19.536], [-12.357, 2.57, 21.005], [-10.51, 1.54, 18.062], [-8.697, 0.485, 19.562], [-8.698, 2.602, 21.021], [-6.888, 1.541, 18.113], [-10.518, 3.649, 19.564], [-10.517, 5.767, 21.023], [-8.709, 4.705, 18.06], [-5.041, 0.475, 19.521], [-5.022, 2.583, 20.986], [-3.211, 1.531, 18.01], [-6.863, 3.64, 19.531], [-6.862, 5.735, 21.001], [-5.027, 4.705, 18.058], [-1.381, 0.475, 19.524], [-1.405, 2.583, 20.989], [0.465, 1.541, 18.117], [-3.211, 3.656, 19.52], [-3.213, 5.77, 20.99], [-1.394, 4.704, 18.061], [-0.012, -0.007, 15.654], [-6.4, -0.006, 15.654], [0.004, 3.171, 15.654], [-6.414, 3.171, 15.654], [-1.983, 4.748, 14.562], [-8.378, -1.582, 14.541], [-1.982, 1.584, 14.547], [-8.381, 1.582, 14.56], [-10.819, 1.583, 14.545], [-4.42, 4.748, 14.566], [-10.815, -1.584, 14.564], [-4.422, 1.584, 14.551], [-3.202, 0.003, 14.459], [-9.599, 0.001, 14.453], [-3.202, 3.166, 14.455], [-9.598, 3.167, 14.453], [-0.002, 4.748, 14.508], [-6.399, -1.583, 14.508], [-0.001, 1.583, 14.51], [-6.4, 1.583, 14.51], [0.0, 0.0, 13.26], [-6.397, 0.0, 13.26], [0.0, 3.166, 13.26], [-6.397, 3.166, 13.26], [-9.595, 3.166, 12.534], [-3.198, 0.0, 12.534], [-9.595, 0.0, 12.534], [-3.198, 3.166, 12.534], [-11.57, 1.583, 11.31], [-5.173, 4.748, 11.31], [-11.57, -1.583, 11.31], [-5.173, 1.583, 11.31], [-7.62, 1.583, 11.31], [-1.223, 4.748, 11.31], [-7.62, -1.583, 11.31], [-1.223, 1.583, 11.31], [0.0, 0.0, 11.312], [-6.397, 0.0, 11.312], [0.0, 3.166, 11.312], [-6.397, 3.166, 11.312], [-9.595, 1.583, 11.312], [-3.198, 4.748, 11.312], [-9.595, -1.583, 11.312], [-3.198, 1.583, 11.312], [-9.595, 3.166, 10.078], [-3.198, 0.0, 10.078], [-9.595, 0.0, 10.078], [-3.198, 3.166, 10.078], [-6.397, 3.166, 9.381], [-12.793, 3.166, 9.381], [-6.397, 0.0, 9.381], [-12.793, 0.0, 9.381], [-8.372, 1.583, 8.052], [-1.975, 4.748, 8.052], [-8.372, -1.583, 8.052], [-1.975, 1.583, 8.052], [-4.422, 1.583, 8.052], [-10.818, 1.583, 8.052], [-4.422, 4.748, 8.052], [-10.818, -1.583, 8.052], [-9.595, 3.166, 8.145], [-3.198, 0.0, 8.145], [-9.595, 0.0, 8.145], [-3.198, 3.166, 8.145], [-6.397, 1.583, 8.145], [-12.793, 1.583, 8.145], [-6.397, 4.748, 8.145], [-12.793, -1.583, 8.145], [-6.397, 3.166, 7.0], [-12.793, 3.166, 7.0], [-6.397, 0.0, 7.0], [-12.793, 0.0, 7.0]]}, "structure_after_dft": {"cell_A": [[-0.0, 6.331, 0.0], [-12.793, -3.165, 0.0], [0.0, 0.0, 28.023]], "symbols": ["Sn", "S", "S", "Sn", "S", "S", "Sn", "S", "S", "Sn", "S", "S", "Sn", "S", "S", "Sn", "S", "S", "Sn", "S", "S", "O", "O", "O", "O", "O", "O", "O", "O", "O", "O", "O", "O", "Ir", "Ir", "Ir", "Ir", "Ir", "Ir", "Ir", "Ir", "O", "O", "O", "O", "O", "O", "O", "O", "O", "O", "O", "O", "O", "O", "O", "O", "Ir", "Ir", "Ir", "Ir", "Ir", "Ir", "Ir", "Ir", "O", "O", "O", "O", "O", "O", "O", "O", "O", "O", "O", "O", "O", "O", "O", "O", "Ir", "Ir", "Ir", "Ir", "Ir", "Ir", "Ir", "Ir", "O", "O", "O", "O"], "positions_A": [[-12.348, 0.486, 19.371], [-12.358, 2.573, 20.848], [-10.497, 1.555, 17.906], [-8.698, 0.497, 19.422], [-8.697, 2.622, 20.876], [-6.904, 1.551, 17.967], [-10.516, 3.662, 19.422], [-10.516, 5.786, 20.877], [-8.718, 4.72, 17.904], [-5.042, 0.489, 19.358], [-5.024, 2.588, 20.834], [-3.21, 1.551, 17.844], [-6.866, 3.652, 19.368], [-6.856, 5.738, 20.846], [-5.013, 4.712, 17.916], [-1.38, 0.489, 19.36], [-1.398, 2.589, 20.836], [0.482, 1.552, 17.969], [-3.21, 3.674, 19.392], [-3.211, 5.801, 20.841], [-1.406, 4.713, 17.918], [-0.01, -0.013, 15.68], [-6.389, -0.013, 15.68], [0.001, 3.176, 15.681], [-6.4, 3.175, 15.681], [-1.973, 4.748, 14.544], [-8.367, -1.582, 14.532], [-1.973, 1.583, 14.543], [-8.37, 1.582, 14.562], [-10.824, 1.584, 14.532], [-4.426, 4.748, 14.542], [-10.821, -1.583, 14.562], [-4.425, 1.584, 14.541], [-3.199, 0.004, 14.482], [-9.596, 0.0, 14.482], [-3.199, 3.163, 14.481], [-9.595, 3.166, 14.482], [-0.002, 4.748, 14.519], [-6.396, -1.583, 14.519], [-0.002, 1.582, 14.525], [-6.396, 1.582, 14.525], [0.0, 0.0, 13.302], [-6.397, 0.0, 13.302], [0.0, 3.166, 13.302], [-6.397, 3.166, 13.302], [-9.595, 3.166, 12.569], [-3.198, 0.0, 12.569], [-9.595, 0.0, 12.569], [-3.198, 3.166, 12.569], [-11.57, 1.583, 11.351], [-5.173, 4.748, 11.351], [-11.57, -1.583, 11.351], [-5.173, 1.583, 11.351], [-7.62, 1.583, 11.351], [-1.223, 4.748, 11.351], [-7.62, -1.583, 11.351], [-1.223, 1.583, 11.351], [0.0, 0.0, 11.352], [-6.397, 0.0, 11.352], [0.0, 3.166, 11.352], [-6.397, 3.166, 11.352], [-9.595, 1.583, 11.352], [-3.198, 4.748, 11.352], [-9.595, -1.583, 11.352], [-3.198, 1.583, 11.352], [-9.595, 3.166, 10.125], [-3.198, 0.0, 10.125], [-9.595, 0.0, 10.125], [-3.198, 3.166, 10.125], [-6.397, 3.166, 9.413], [-12.793, 3.166, 9.413], [-6.397, 0.0, 9.413], [-12.793, 0.0, 9.413], [-8.372, 1.583, 8.137], [-1.975, 4.748, 8.137], [-8.372, -1.583, 8.137], [-1.975, 1.583, 8.137], [-4.422, 1.583, 8.137], [-10.818, 1.583, 8.137], [-4.422, 4.748, 8.137], [-10.818, -1.583, 8.137], [-9.595, 3.166, 8.204], [-3.198, 0.0, 8.204], [-9.595, 0.0, 8.204], [-3.198, 3.166, 8.204], [-6.397, 1.583, 8.204], [-12.793, 1.583, 8.204], [-6.397, 4.748, 8.204], [-12.793, -1.583, 8.204], [-6.397, 3.166, 7.041], [-12.793, 3.166, 7.041], [-6.397, 0.0, 7.041], [-12.793, 0.0, 7.041]]}}, {"contact_thickness": "12 planes", "contact_strains": [0.0114, 0.0018], "area_A2": 80.99, "weight": 0.5, "values": {"electron_barrier_eV": 0.93, "hole_barrier_eV": 1.533, "work_function_of_slab_underside_eV": 6.022, "vacuum_level_change_on_adding_sheet_eV": -0.159, "rigid_work_of_separation_J_per_m2": 0.401, "spacing_between_outer_planes_A": 2.232}, "largest_force_eV_per_A": 0.029, "structure_from_learned_potential": {"cell_A": [[-0.0, 6.331, 0.0], [-12.793, -3.165, 0.0], [0.0, 0.0, 31.199]], "symbols": ["Sn", "S", "S", "Sn", "S", "S", "Sn", "S", "S", "Sn", "S", "S", "Sn", "S", "S", "Sn", "S", "S", "Sn", "S", "S", "O", "O", "O", "O", "O", "O", "O", "O", "O", "O", "O", "O", "Ir", "Ir", "Ir", "Ir", "Ir", "Ir", "Ir", "Ir", "O", "O", "O", "O", "O", "O", "O", "O", "O", "O", "O", "O", "O", "O", "O", "O", "Ir", "Ir", "Ir", "Ir", "Ir", "Ir", "Ir", "Ir", "O", "O", "O", "O", "O", "O", "O", "O", "O", "O", "O", "O", "O", "O", "O", "O", "Ir", "Ir", "Ir", "Ir", "Ir", "Ir", "Ir", "Ir", "O", "O", "O", "O", "O", "O", "O", "O", "Ir", "Ir", "Ir", "Ir", "Ir", "Ir", "Ir", "Ir", "O", "O", "O", "O", "O", "O", "O", "O", "O", "O", "O", "O"], "positions_A": [[-19.649, 3.642, 22.707], [-19.648, 5.736, 24.178], [-17.812, 4.706, 21.235], [-15.997, 3.655, 22.698], [-15.998, 5.77, 24.167], [-14.18, 4.704, 21.237], [-17.827, 6.807, 22.699], [-17.808, 8.915, 24.164], [-15.997, 7.862, 21.187], [-12.345, 3.64, 22.712], [-12.349, 5.736, 24.181], [-10.502, 4.707, 21.238], [-14.167, 6.806, 22.7], [-14.19, 8.913, 24.165], [-12.322, 7.873, 21.293], [-8.69, 3.652, 22.738], [-8.691, 5.769, 24.197], [-6.879, 4.707, 21.291], [-10.511, 6.816, 22.74], [-10.51, 8.933, 24.199], [-8.701, 7.872, 21.236], [0.002, 0.005, 18.833], [-6.415, 0.005, 18.833], [-0.015, 3.159, 18.834], [-6.4, 3.159, 18.834], [-1.983, 4.75, 17.719], [-8.382, -1.583, 17.733], [-1.984, 1.583, 17.737], [-8.379, 1.584, 17.715], [-10.816, 1.582, 17.738], [-4.423, 4.75, 17.724], [-10.82, -1.582, 17.719], [-4.421, 1.583, 17.742], [-3.203, 0.002, 17.625], [-9.599, 0.002, 17.623], [-3.203, 3.169, 17.629], [-9.6, 3.167, 17.623], [-0.002, 4.748, 17.689], [-6.401, -1.583, 17.688], [-0.003, 1.582, 17.687], [-6.4, 1.582, 17.686], [0.0, 0.0, 16.442], [-6.397, 0.0, 16.442], [0.0, 3.166, 16.442], [-6.397, 3.166, 16.442], [-9.595, 3.166, 15.701], [-3.198, 0.0, 15.701], [-9.595, 0.0, 15.701], [-3.198, 3.166, 15.701], [-11.57, 1.583, 14.496], [-5.173, 4.748, 14.496], [-11.57, -1.583, 14.496], [-5.173, 1.583, 14.496], [-7.62, 1.583, 14.496], [-1.223, 4.748, 14.496], [-7.62, -1.583, 14.496], [-1.223, 1.583, 14.496], [0.0, 0.0, 14.496], [-6.397, 0.0, 14.496], [0.0, 3.166, 14.496], [-6.397, 3.166, 14.496], [-9.595, 1.583, 14.496], [-3.198, 4.748, 14.496], [-9.595, -1.583, 14.496], [-3.198, 1.583, 14.496], [-9.595, 3.166, 13.263], [-3.198, 0.0, 13.263], [-9.595, 0.0, 13.263], [-3.198, 3.166, 13.263], [-6.397, 3.166, 12.539], [-12.793, 3.166, 12.539], [-6.397, 0.0, 12.539], [-12.793, 0.0, 12.539], [-8.372, 1.583, 11.301], [-1.975, 4.748, 11.301], [-8.372, -1.583, 11.301], [-1.975, 1.583, 11.301], [-4.422, 1.583, 11.301], [-10.818, 1.583, 11.301], [-4.422, 4.748, 11.301], [-10.818, -1.583, 11.301], [-9.595, 3.166, 11.305], [-3.198, 0.0, 11.305], [-9.595, 0.0, 11.305], [-3.198, 3.166, 11.305], [-6.397, 1.583, 11.305], [-12.793, 1.583, 11.305], [-6.397, 4.748, 11.305], [-12.793, -1.583, 11.305], [-6.397, 3.166, 10.086], [-12.793, 3.166, 10.086], [-6.397, 0.0, 10.086], [-12.793, 0.0, 10.086], [-3.198, 3.166, 9.378], [-9.595, 3.166, 9.378], [-3.198, 0.0, 9.378], [-9.595, 0.0, 9.378], [-6.397, 3.166, 8.146], [-12.793, 3.166, 8.146], [-6.397, 0.0, 8.146], [-12.793, 0.0, 8.146], [-3.198, 1.583, 8.146], [-9.595, 1.583, 8.146], [-3.198, 4.748, 8.146], [-9.595, -1.583, 8.146], [-5.173, 1.583, 8.053], [-11.57, 1.583, 8.053], [-5.173, 4.748, 8.053], [-11.57, -1.583, 8.053], [-1.223, 1.583, 8.053], [-7.62, 1.583, 8.053], [-1.223, 4.748, 8.053], [-7.62, -1.583, 8.053], [-3.198, 3.166, 7.0], [-9.595, 3.166, 7.0], [-3.198, 0.0, 7.0], [-9.595, 0.0, 7.0]]}, "structure_after_dft": {"cell_A": [[-0.0, 6.331, 0.0], [-12.793, -3.165, 0.0], [0.0, 0.0, 31.199]], "symbols": ["Sn", "S", "S", "Sn", "S", "S", "Sn", "S", "S", "Sn", "S", "S", "Sn", "S", "S", "Sn", "S", "S", "Sn", "S", "S", "O", "O", "O", "O", "O", "O", "O", "O", "O", "O", "O", "O", "Ir", "Ir", "Ir", "Ir", "Ir", "Ir", "Ir", "Ir", "O", "O", "O", "O", "O", "O", "O", "O", "O", "O", "O", "O", "O", "O", "O", "O", "Ir", "Ir", "Ir", "Ir", "Ir", "Ir", "Ir", "Ir", "O", "O", "O", "O", "O", "O", "O", "O", "O", "O", "O", "O", "O", "O", "O", "O", "Ir", "Ir", "Ir", "Ir", "Ir", "Ir", "Ir", "Ir", "O", "O", "O", "O", "O", "O", "O", "O", "Ir", "Ir", "Ir", "Ir", "Ir", "Ir", "Ir", "Ir", "O", "O", "O", "O", "O", "O", "O", "O", "O", "O", "O", "O"], "positions_A": [[-19.652, 3.652, 22.527], [-19.642, 5.739, 24.005], [-17.8, 4.713, 21.076], [-15.996, 3.674, 22.551], [-15.996, 5.802, 24.0], [-14.193, 4.713, 21.075], [-17.827, 6.82, 22.517], [-17.809, 8.92, 23.993], [-15.996, 7.883, 21.002], [-12.34, 3.652, 22.526], [-12.349, 5.739, 24.004], [-10.488, 4.721, 21.062], [-14.165, 6.82, 22.517], [-14.182, 8.921, 23.993], [-12.303, 7.883, 21.125], [-8.69, 3.663, 22.579], [-8.69, 5.787, 24.034], [-6.896, 4.718, 21.126], [-10.509, 6.828, 22.579], [-10.508, 8.953, 24.034], [-8.71, 7.886, 21.062], [0.001, 0.01, 18.844], [-6.399, 0.01, 18.844], [-0.009, 3.152, 18.843], [-6.39, 3.152, 18.843], [-1.971, 4.749, 17.697], [-8.368, -1.583, 17.715], [-1.971, 1.583, 17.698], [-8.365, 1.584, 17.687], [-10.822, 1.582, 17.714], [-4.427, 4.748, 17.695], [-10.825, -1.582, 17.686], [-4.427, 1.582, 17.696], [-3.199, -0.003, 17.637], [-9.594, 0.0, 17.638], [-3.199, 3.169, 17.639], [-9.596, 3.166, 17.638], [-0.001, 4.748, 17.684], [-6.396, -1.583, 17.684], [-0.001, 1.582, 17.678], [-6.396, 1.582, 17.678], [0.0, 0.0, 16.461], [-6.397, 0.0, 16.461], [0.0, 3.166, 16.461], [-6.397, 3.166, 16.461], [-9.595, 3.166, 15.724], [-3.198, 0.0, 15.724], [-9.595, 0.0, 15.724], [-3.198, 3.166, 15.724], [-11.57, 1.583, 14.522], [-5.173, 4.748, 14.522], [-11.57, -1.583, 14.522], [-5.173, 1.583, 14.522], [-7.62, 1.583, 14.522], [-1.223, 4.748, 14.522], [-7.62, -1.583, 14.522], [-1.223, 1.583, 14.522], [0.0, 0.0, 14.52], [-6.397, 0.0, 14.52], [0.0, 3.166, 14.52], [-6.397, 3.166, 14.52], [-9.595, 1.583, 14.52], [-3.198, 4.748, 14.52], [-9.595, -1.583, 14.52], [-3.198, 1.583, 14.52], [-9.595, 3.166, 13.304], [-3.198, 0.0, 13.304], [-9.595, 0.0, 13.304], [-3.198, 3.166, 13.304], [-6.397, 3.166, 12.567], [-12.793, 3.166, 12.567], [-6.397, 0.0, 12.567], [-12.793, 0.0, 12.567], [-8.372, 1.583, 11.346], [-1.975, 4.748, 11.346], [-8.372, -1.583, 11.346], [-1.975, 1.583, 11.346], [-4.422, 1.583, 11.346], [-10.818, 1.583, 11.346], [-4.422, 4.748, 11.346], [-10.818, -1.583, 11.346], [-9.595, 3.166, 11.349], [-3.198, 0.0, 11.349], [-9.595, 0.0, 11.349], [-3.198, 3.166, 11.349], [-6.397, 1.583, 11.349], [-12.793, 1.583, 11.349], [-6.397, 4.748, 11.349], [-12.793, -1.583, 11.349], [-6.397, 3.166, 10.133], [-12.793, 3.166, 10.133], [-6.397, 0.0, 10.133], [-12.793, 0.0, 10.133], [-3.198, 3.166, 9.418], [-9.595, 3.166, 9.418], [-3.198, 0.0, 9.418], [-9.595, 0.0, 9.418], [-6.397, 3.166, 8.21], [-12.793, 3.166, 8.21], [-6.397, 0.0, 8.21], [-12.793, 0.0, 8.21], [-3.198, 1.583, 8.21], [-9.595, 1.583, 8.21], [-3.198, 4.748, 8.21], [-9.595, -1.583, 8.21], [-5.173, 1.583, 8.147], [-11.57, 1.583, 8.147], [-5.173, 4.748, 8.147], [-11.57, -1.583, 8.147], [-1.223, 1.583, 8.147], [-7.62, 1.583, 8.147], [-1.223, 4.748, 8.147], [-7.62, -1.583, 8.147], [-3.198, 3.166, 7.044], [-9.595, 3.166, 7.044], [-3.198, 0.0, 7.044], [-9.595, 0.0, 7.044]]}}], "run_times": ["starting structure from the learned potential PET-MAD, 2 runs (93 to 117 atoms): 145 to 159 s each on 16 vCPUs (AMD EPYC).", "r²SCAN+rVV10 relaxation in our DFT code (93 atoms): 318 s on 16 vCPUs (AMD EPYC).", "r²SCAN+rVV10 single point in our DFT code, 2 runs (93 to 117 atoms): 86 to 265 s each on 60 vCPUs (AMD EPYC).", "r²SCAN+rVV10 single points on the whole and its two parts in our DFT code (93 atoms): 470 s on 16 vCPUs (Intel Xeon).", "r²SCAN+rVV10 relaxation in our DFT code (117 atoms): 268 s on 60 vCPUs (AMD EPYC).", "r²SCAN+rVV10 single points on the whole and its two parts in our DFT code (117 atoms): 161 s on 60 vCPUs (AMD EPYC)."]}